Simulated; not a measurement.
{"series": "Capture at the levels of N_O–N_O in β-Ga₂O₃", "what_changes": "the charge", "about": "These values are gathered from the members' own records, and the series may have further members that aren't given here. A pair of members is compared in the methods that have both. The methods disagree on it if two put it in opposite orders, each by more than any stated margin, and it's otherwise too close to tell if one is within that margin. Signs are counted likewise. A percentage is null where the mean size is within the margin. Agreement between methods doesn't show that they're right.", "quantities": [{"quantity": "the level above the valence band, in eV", "methods_and_checks": ["DFT, in supercells of 120 to 224 sites, with the screened hybrid HSE06, r²SCAN with 1/ε∞ of exact exchange (DD-r²SCAN), the middle-range hybrid HISS and plain r²SCAN. Each has its own band edges and its own curves, along the line between the two charges' minima. A small v is a vacancy. HSE06's levels passed their lab check, missing 55 measured ones, mostly in Si, Ge and GaN, by 0.13 eV on average (10% of the gap), while HISS's and r²SCAN's failed it. HSE06's differences within a host missed by 0.14 eV, nearly their own mean size, its only three in oxides were about 0.4 eV too shallow, and no gate oxide or silicon nitride was checked."], "members": [{"member": "(+3/+2)", "note": "It lies on site 1 of O's 3 kinds (3 Ga at a mean 1.91 Å in the crystal) and site 1 of O's 3 kinds (3 Ga at a mean 1.91 Å in the crystal). Its own record has further notes. In N_O–N_O(+3), N has left its site. The search for starts, in HSE06 or r²SCAN, met a state well under its own lowest N_O–N_O(+3), at this charge or another, in which the host had rearranged further or another defect had formed. That state wasn't taken as a start.", "HSE06": 1.57, "DD-r²SCAN": 2.36, "HISS": 2.24, "r²SCAN": 0.72}, {"member": "(+1/0)", "note": "It lies on site 3 of O's 3 kinds (3 Ga at a mean 1.87 Å in the crystal) and site 3 of O's 3 kinds (3 Ga at a mean 1.87 Å in the crystal). +1 is never the stable charge.", "HSE06": 1.28, "HISS": 1.89}]}, {"quantity": "the mean of the two charges' relaxation energies, in eV", "methods_and_checks": ["DFT, in supercells of 120 to 224 sites, with the screened hybrid HSE06, r²SCAN with 1/ε∞ of exact exchange (DD-r²SCAN), the middle-range hybrid HISS and plain r²SCAN. Each has its own band edges and its own curves, along the line between the two charges' minima. A small v is a vacancy. These missed their lab check: 20 in HSE06, mostly in GaN, were too large by 0.17 eV on average (53% of their mean), as an offset and not a factor, though changes within a host were good to 28%."], "members": [{"member": "(+3/+2)", "note": "It lies on site 1 of O's 3 kinds (3 Ga at a mean 1.91 Å in the crystal) and site 1 of O's 3 kinds (3 Ga at a mean 1.91 Å in the crystal). Its own record has further notes. In N_O–N_O(+3), N has left its site.", "HSE06": 1.5, "DD-r²SCAN": 1.6, "HISS": 1.66, "r²SCAN": 1.33}, {"member": "(+1/0)", "note": "It lies on site 3 of O's 3 kinds (3 Ga at a mean 1.87 Å in the crystal) and site 3 of O's 3 kinds (3 Ga at a mean 1.87 Å in the crystal). +1 is never the stable charge. r²SCAN's rests on an extended curve.", "HSE06": 1.43, "DD-r²SCAN": 1.57, "HISS": 1.64, "r²SCAN": 1.19}], "agreement": {"margin": 0.03, "all methods": {"on_each_member's_sign": {"disagree": 0}, "on_each_pair's_order": {"agree": 0, "disagree": 0}}, "DD-r²SCAN against HSE06": {"on_each_member's_sign": {"disagree": 0}, "on_each_pair's_order": {"agree": 0, "disagree": 0}, "mean_absolute_difference_as_percent_of_the_mean_size": 8.2, "mean_absolute_difference_in_changes_between_members_as_percent_of_their_mean_size": 57.1}, "HISS against HSE06": {"on_each_member's_sign": {"disagree": 0}, "on_each_pair's_order": {"agree": 0, "disagree": 0}, "mean_difference": 0.185, "mean_absolute_difference_as_percent_of_the_mean_size": 12.6, "mean_absolute_difference_in_changes_between_members_as_percent_of_their_mean_size": 71.4}, "r²SCAN against HSE06": {"on_each_member's_sign": {"disagree": 0}, "on_each_pair's_order": {"disagree": 0}, "mean_difference": -0.205, "mean_absolute_difference_as_percent_of_the_mean_size": 14.0, "mean_absolute_difference_in_changes_between_members_as_percent_of_their_mean_size": 100.0}}}, {"quantity": "the classical barrier to capturing an electron, in eV, where the level is in the gap and the curves give one under 2.5", "methods_and_checks": ["DFT, in supercells of 120 to 224 sites, with the screened hybrid HSE06, r²SCAN with 1/ε∞ of exact exchange (DD-r²SCAN), the middle-range hybrid HISS and plain r²SCAN. Each has its own band edges and its own curves, along the line between the two charges' minima. A small v is a vacancy. These missed their lab check: half of 16 in HSE06 were 0.12 to 2.3 eV where the measured activation energy is under 0.09, so a high one doesn't show that the real capture is slow."], "members": [{"member": "(+3/+2)", "note": "It lies on site 1 of O's 3 kinds (3 Ga at a mean 1.91 Å in the crystal) and site 1 of O's 3 kinds (3 Ga at a mean 1.91 Å in the crystal). Its own record has further notes. In N_O–N_O(+3), N has left its site. HSE06's and DD-r²SCAN's rest on an extended curve."}, {"member": "(+1/0)", "note": "It lies on site 3 of O's 3 kinds (3 Ga at a mean 1.87 Å in the crystal) and site 3 of O's 3 kinds (3 Ga at a mean 1.87 Å in the crystal). +1 is never the stable charge."}]}, {"quantity": "the classical barrier to capturing a hole, in eV, where the level is in the gap and the curves give one under 2.5", "methods_and_checks": ["DFT, in supercells of 120 to 224 sites, with the screened hybrid HSE06, r²SCAN with 1/ε∞ of exact exchange (DD-r²SCAN), the middle-range hybrid HISS and plain r²SCAN. Each has its own band edges and its own curves, along the line between the two charges' minima. A small v is a vacancy. These missed their lab check: half of 16 in HSE06 were 0.12 to 2.3 eV where the measured activation energy is under 0.09, so a high one doesn't show that the real capture is slow."], "members": [{"member": "(+3/+2)", "note": "It lies on site 1 of O's 3 kinds (3 Ga at a mean 1.91 Å in the crystal) and site 1 of O's 3 kinds (3 Ga at a mean 1.91 Å in the crystal). Its own record has further notes. In N_O–N_O(+3), N has left its site.", "HSE06": 0.0, "HISS": 0.07, "r²SCAN": 0.07}, {"member": "(+1/0)", "note": "It lies on site 3 of O's 3 kinds (3 Ga at a mean 1.87 Å in the crystal) and site 3 of O's 3 kinds (3 Ga at a mean 1.87 Å in the crystal). +1 is never the stable charge. DD-r²SCAN's, HISS's and r²SCAN's rest on an extended curve.", "HSE06": 0.0, "DD-r²SCAN": 0.08, "HISS": 0.03, "r²SCAN": 0.09}]}]}